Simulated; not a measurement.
{"formula": "Ni", "space_group": "P6_3/mmc", "property": "magnetic ground state among collinear orders", "method": {"name": "r²SCAN", "program": "dft", "known_error": "On metals of V to Ni other than oxides and halides in our tests, it told rightly whether a magnet has a net moment or is an antiferromagnet in 82 of 96, made strong magnets' net moments 14% too large on average, and gave moments to 13 of 22 that have no magnetic order."}, "notes": ["The moments are spins alone, and a site's is that within a sphere whose radius is about 0.4 of its atom's shortest bond.", "Moments that are too large can reverse the polarisation's sign, as they do in iron.", "A real form can lie above another if it is made at high pressure or temperature. DFT can also misrank two forms, as r²SCAN puts rutile above anatase, and hcp Co above bcc.", "In our tests r²SCAN made most magnetic metals' net moments too large, a few by over half. A weak moment can be several times too large, and even a large one may not be real."], "caution": "Some of these results are doubtful; see the notes after them.", "values": {"magnetic_order": "ferromagnetic", "kind_of_order_is_decided_in_this_method": true, "net_moment_μB_per_formula_unit": 0.73, "magnetisation_T": 0.8, "site_moments_μB": {"Ni": 0.79}, "spin_polarisation_at_fermi_level_percent": -81, "list_of_orders": [{"order": "parallel spins", "energy_meV_per_magnetic_atom": 0}, {"order": "spins opposed in none of the Ni–Ni pairs at 2.45 Å and half at 2.48 Å", "energy_meV_per_magnetic_atom": 42}, {"order": "spins opposed in 1/3 of the Ni–Ni pairs at 2.45 Å and 1/6 at 2.48 Å", "energy_meV_per_magnetic_atom": 56}, {"order": "spins opposed in none of the Ni–Ni pairs at 2.45 Å and all at 2.48 Å (0.5 μB on Ni)", "energy_meV_per_magnetic_atom": 76}]}, "measured": ["Measured on Ni (Fm-3m): ordered moment 0.6 μB (for Ni, reduced to saturation at 0 K).", "Measured on Ni (fcc, Fm-3m): ordered moment 0.6 μB (for Ni, 0 K, neutron diffraction).", "Measured on Ni (Fm-3m): ordered moment 0.62 μB (for Ni, neutron scattering).", "Measured on Ni (Fm-3m): saturation magnetisation 0.608 T (288 K).", "Measured on Ni (fcc, Fm-3m): saturation magnetisation 0.61 T (293 K).", "Measured on Ni (Fm-3m): saturation magnetisation 0.641 T.", "Measured on Ni (fcc, Fm-3m): saturation moment per atom 0.6 μB.", "Measured on Ni (Fm-3m): saturation moment per atom 0.6 μB (bulk).", "Measured on Ni (fcc, Fm-3m): saturation moment per atom 0.61 μB."], "structure": {"cell": {"a": 2.446, "c": 4.071}, "sites": [["Ni", "2c", "1/3", "2/3", 0.25]], "relaxed_in": "r²SCAN", "starting_structure": "a calculated one from the Materials Project"}, "ground_state": {"method": "r²SCAN", "program": "dft", "energy_above_hull_meV_per_atom": 47}, "notes_on_the_results": {"notes": ["By their coarse meshes of k-points, the list's energies can be several meV off.", "The polarisation is averaged over about 0.1 eV, and is negative since it favours the minority spin.", "The crystal lies 47 meV per atom above another structure of this formula, a measured one (COD 9013024) in space group Fm-3m.", "This is the lowest state found from eight collinear starts. The list's distances and energies, per Ni, are from rougher runs with fewer k-points, on the structure relaxed from parallel spins. With the two compared states relaxed and with the full k-points, the best other state lies 39 meV per Ni higher. The list leaves out further states, from +90 up."]}}